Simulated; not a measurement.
{"formula": "TaNi14Si", "space_group": "P4/mmm", "property": "electric field gradients and quadrupole couplings", "method": {"name": "r²SCAN", "program": "our DFT code", "known_error": "In our tests on 74 crystals, none a known magnet or with a U, 83 quadrupole couplings lay typically 10% from the measured ones, but small ones can be far off, and in four salts with nearly degenerate d orbitals Fe's Mössbauer splittings were mostly 1.6 to 3 times too large."}, "notes": ["The gradients are for atoms at rest. Vzz is the tensor's principal value of largest size. A coupling is the size of eQVzz/h, for the isotope's tabulated quadrupole moment Q (Stone, IAEA, INDC(NDS)-0833, 2021). A site's number counts its element's sites in the structure's order.", "Spin–orbit coupling is left out, which can move the gradients at and beside Ta. In our tests it moved some heavy elements' by next to nothing, and Bi's in Bi₂Se₃ by over half.", "The gradients are those of the magnetic state, whose order, uneven filling of the orbitals or slight distortion can give a site a gradient or an asymmetry that the structure's symmetry forbids. Where it makes a site's atoms differ, the largest is given. An NQR line leaves out the hyperfine field of that order, which would split it.", "The remaining notes are on the crystal's structure and ground state.", "r²SCAN can give a metal moments that are too large, or that the real one lacks, and can choose the wrong order."], "caution": "Some of these results are doubtful; see the notes after them.", "structure": {"cell": {"a": 4.997, "c": 6.982}, "sites": [["Ta", "1a", 0, 0, 0], ["Ni", "1b", 0, 0, 0.5], ["Ni", "1d", 0.5, 0.5, 0.5], ["Ni", "2e", 0, 0.5, 0.5], ["Ni", "2f", 0, 0.5, 0], ["Ni", "8r", 0.255, 0.255, 0.2534], ["Si", "1c", 0.5, 0.5, 0]], "relaxed_in": "r²SCAN", "starting_structure": "a guess, made by putting other elements into a known structure and scaling its cell"}, "values": {"sites": {"Ta": {"Vzz_1e21_V_per_m2": -6.44, "asymmetry": 0.0, "isotope": "181Ta", "quadrupole_coupling_size_MHz": 493, "highest_NQR_line_MHz": 106}, "Ni1": {"Vzz_1e21_V_per_m2": 1.59, "asymmetry": 0.0, "Vzz_axis": "along c", "isotope": "61Ni", "quadrupole_coupling_size_MHz": 6.24, "highest_NQR_line_MHz": 3.12}, "Ni2": {"Vzz_1e21_V_per_m2": -2.6, "asymmetry": 0.0, "Vzz_axis": "along c", "isotope": "61Ni", "quadrupole_coupling_size_MHz": 10.2, "highest_NQR_line_MHz": 5.08}, "Ni3": {"Vzz_1e21_V_per_m2": -2.27, "asymmetry": 0.0, "Vzz_axis": "at right angles to c (towards a neighbouring Ni)", "isotope": "61Ni", "quadrupole_coupling_size_MHz": 8.89, "highest_NQR_line_MHz": 4.45}, "Ni4": {"Vzz_1e21_V_per_m2": -4.26, "asymmetry": 0.69, "Vzz_axis": "along c", "isotope": "61Ni", "quadrupole_coupling_size_MHz": 16.7, "highest_NQR_line_MHz": 8.99}, "Ni5": {"Vzz_1e21_V_per_m2": 1.59, "asymmetry": 0.31, "Vzz_axis": "along its bonds to Ni and Si", "isotope": "61Ni", "quadrupole_coupling_size_MHz": 6.21, "highest_NQR_line_MHz": 3.15}, "Si": {"Vzz_1e21_V_per_m2": -0.55, "asymmetry": 0.0}}}, "ground_state": {"method": "r²SCAN", "program": "our DFT code", "energy_above_hull_meV_per_atom": 55, "magnetic_order": "ferromagnetic", "kind_of_order_is_decided_in_this_method": false}, "notes_on_the_results": {"notes": ["By Löwdin's projections, Ni2's d orbitals hold 8.83 electrons, and dxy + dx²−y² − (dxz + dyz)/2 − dz² is −0.10, with z along the axis of Vzz; Ni3's d orbitals hold 8.79 electrons, and dxy + dx²−y² − (dxz + dyz)/2 − dz² is −0.06, with z along the axis of Vzz; Ni4's d orbitals hold 8.86 electrons, and dxy + dx²−y² − (dxz + dyz)/2 − dz² is −0.04, with z along the axis of Vzz. These counts move charge from anions to cations, so they compare only between sites with like neighbours, and to about 0.03 electron. A positive imbalance makes Vzz more positive, but uneven p orbitals, which aren't counted, often outweigh it.", "The gradient at Ni1, Ni2, Ni3, Ni4 and Ni5 is less sure than the known error says. In our repeats of gradients over 0.3 × 10²¹ V/m² that passed our other checks, our DFT code's and VASP's sizes differed by over a quarter at 17 of 48 sites of Ni and 12 of 44 of Ir, against 4% of all others.", "At Ta and Si, a coarser mesh of k-points may change the gradient by up to a quarter, or by 0.04 × 10²¹ V/m² where it is small.", "The remaining notes are on the crystal's structure and ground state.", "The magnetic order is undecided, since the lowest states are too close to rank with confidence."]}, "run_times": {"this_property": ["Our DFT code, r²SCAN single point with electric field gradients, 2 runs (16 atoms, spin-polarised): 46 s (490 k-points) and 2.2 min (1,134 k-points) on 16 vCPUs (Intel Xeon).", "Our DFT code, r²SCAN single point (16 atoms, 1,176 k-points, spin-polarised): 2.6 min on 16 vCPUs (Intel Xeon).", "Together these used 89 vCPU-minutes."]}}